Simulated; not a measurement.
{"formula": "Ag3Au2Zn3", "space_group": "Pmmm", "property": "Mössbauer parameters", "of": {"nucleus": "197Au"}, "method": {"name": "r²SCAN", "program": "dft", "known_error": "Those of linear gold(I) were 11 to 38% too small, and those of square-planar gold(III) up to 1.9 mm/s off, most of all where the measured one is near zero."}, "notes": ["Spin–orbit coupling is left out, which can move the gradients at and beside Au. In our tests it moved some heavy elements' by next to nothing, and Bi's in Bi₂Se₃ by over half.", "Where the asymmetry is near 1, the signs and Vzz's axis say little."], "values": {"sites": {"Au": {"isomer_shift_mm_per_s": null, "quadrupole_splitting_mm_per_s": -0.77, "Vzz_1e21_V_per_m2": -6.5, "asymmetry": 0.84, "Vzz_axis": "along b"}}}, "structure": {"cell": {"a": 4.085, "b": 4.237, "c": 7.417}, "sites": [["Ag", "1a", 0, 0, 0], ["Ag", "2s", 0.5, 0, 0.2626], ["Au", "2r", 0, 0.5, 0.2603], ["Zn", "1c", 0, 0, 0.5], ["Zn", "1f", 0.5, 0.5, 0], ["Zn", "1h", 0.5, 0.5, 0.5]], "relaxed_in": "r²SCAN", "starting_structure": "a calculated one from the Alexandria database"}, "ground_state": {"method": "r²SCAN", "program": "dft", "energy_above_hull_meV_per_atom": 26, "magnetic_order": "none"}, "notes_on_the_results": {"notes": ["The parameters are for atoms at rest. Velocities are for the γ ray of 77.3 keV. The splitting has the sign of eQVzz, for the ground level's tabulated quadrupole moment Q of +547 mb (Stone, IAEA, INDC(NDS)-0833, 2021).", "At Au the isomer shift comes out as +2.18 mm/s.", "At Au, a coarser mesh of k-points changes the quadrupole splitting by 0.07 mm/s.", "By Löwdin's projections in the DFT code, Au's d orbitals hold 9.79 electrons, and dxy + dx²−y² − (dxz + dyz)/2 − dz² is 0.00, with z along the axis of Vzz. These counts move charge from anions to cations, so they compare only between sites with like neighbours, and to about 0.03 electron. A positive imbalance makes Vzz more positive, but uneven p orbitals, which aren't counted, often outweigh it.", "The isomer shift is against a source in Pt, from the density at the nucleus by a straight line that is fitted to the measured shifts of 12 sites. It misses those by nearly a fifth of their range, so the shift isn't given as a value."]}, "run_times": {"this_property": ["r²SCAN single point with electric field gradients (8 atoms, 3,120 k-points): 71 s on 4 vCPUs (Intel Xeon).", "r²SCAN single point with electric field gradients on a coarser k-mesh as a check (8 atoms, 1,452 k-points): 64 s on 4 vCPUs (Intel Xeon).", "r²SCAN single point (8 atoms, 720 k-points): 32 s on 4 vCPUs (AMD EPYC).", "Together these used 11 vCPU-minutes."]}}